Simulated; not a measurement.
{"formula": "Y8GeP3Se4", "space_group": "R-3m", "property": "electric field gradients and quadrupole couplings", "method": {"name": "r²SCAN", "program": "dft", "known_error": "In our tests on 74 crystals, 83 quadrupole couplings of various elements lay typically 10% from the measured ones, and within 25% four times in five, though small ones can be far off."}, "notes": ["The gradients are for atoms at rest. Vzz is the tensor's principal value of largest size. A coupling is the size of eQVzz/h, for the isotope's tabulated quadrupole moment Q (Stone, IAEA, INDC(NDS)-0833, 2021). A site's number counts its element's sites in the structure's order."], "caution": "Some of these results are doubtful; see the notes after them.", "values": {"sites": {"Y1": {"Vzz_1e21_V_per_m2": 0.41, "asymmetry": 0.0}, "Y2": {"Vzz_1e21_V_per_m2": -1.59, "asymmetry": 0.24}, "Ge": {"Vzz_1e21_V_per_m2": 0.47, "asymmetry": 0.0, "Vzz_axis": "along c", "isotope": "73Ge", "quadrupole_coupling_size_MHz": 2.22, "highest_NQR_line_MHz": 0.37}, "P": {"Vzz_1e21_V_per_m2": 0.53, "asymmetry": 0.9}, "Se1": {"Vzz_1e21_V_per_m2": null}, "Se2": {"Vzz_1e21_V_per_m2": -1.41, "asymmetry": 0.12}}}, "structure": {"cell": {"a": 8.108, "c": 20.09}, "sites": [["Y", "6c", 0, 0, 0.257], ["Y", "18h", 0.166, 0.834, 0.5893], ["Ge", "3a", 0, 0, 0], ["P", "9e", 0.5, 0, 0], ["Se", "3b", 0, 0, 0.5], ["Se", "9d", 0.5, 0, 0.5]], "relaxed_in": "r²SCAN", "starting_structure": "a calculated one from the Alexandria database"}, "ground_state": {"method": "r²SCAN", "program": "dft", "energy_above_hull_meV_per_atom": 0, "magnetic_order": "none"}, "notes_on_the_results": {"notes": ["In 10²¹ V/m², Vzz comes out as −0.08 (asymmetry 0.00) at Se1. That isn't given as a value, since it changes much with the k-points.", "By Löwdin's projections, Ge's p orbital along the axis of Vzz holds 1.16 electrons, and the two across it 1.14 each on average. These counts move charge from anions to cations, so they compare only between sites with like neighbours, and to about 0.03 electron. In our tests an imbalance of under 0.2 electron followed the gradient poorly.", "At Y1, Y2, P and Se2, a coarser mesh of k-points may change the gradient by up to a quarter, or by 0.04 × 10²¹ V/m² where it is small.", "Where the asymmetry is near 1, Vzz's sign and axis say little."]}, "run_times": {"this_property": ["r²SCAN single point with electric field gradients (16 atoms, 8×8×8 k-mesh): 18 s on 16 vCPUs (AMD EPYC).", "r²SCAN single point with electric field gradients (16 atoms, 6×6×6 k-mesh): 35 s on 4 vCPUs (AMD EPYC).", "r²SCAN single point (16 atoms, 8×8×8 k-mesh): 25 s on 16 vCPUs (AMD EPYC).", "Together these used 14 vCPU-minutes."]}}